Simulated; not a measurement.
{"formula": "Zn4Se3S", "space_group": "R3m", "property": "self-trapping of a carrier as a small polaron", "of": {"carrier": "hole"}, "method": {"name": "r²SCAN supercell at one k-point, searched from several distortions in PBEsol, with the carrier's self-interaction avoided by taking its energy from an orbital of the distorted, neutral cell and its forces from a run with a twentieth of it", "program": "VASP 6.6.1, with our DFT code for the permittivities", "known_error": "In 34 cases in oxides and halides, of which only three were free holes, it agreed with measurement on whether a carrier traps itself."}, "notes": ["Only a few of the crystal's bonds and sites were distorted, so a trap elsewhere isn't ruled out.", "The remaining notes are on the crystal's structure and ground state.", "The gap in r²SCAN is typically 20 to 30% too narrow, by our tests."], "structure": {"cell": {"a": 3.957, "c": 38.791}, "sites": [["Zn", "3a", 0, 0, 0], ["Zn", "3a", 0, 0, 0.2482], ["Zn", "3a", 0, 0, 0.4966], ["Zn", "3a", 0, 0, 0.7448], ["Se", "3a", 0, 0, 0.3114], ["Se", "3a", 0, 0, 0.5598], ["Se", "3a", 0, 0, 0.8081], ["S", "3a", 0, 0, 0.0602]], "relaxed_in": "r²SCAN", "starting_structure": "a calculated one from the Alexandria database"}, "values": {"trapping_energy_eV": 0.0}, "ground_state": {"method": "r²SCAN", "program": "our DFT code", "energy_above_hull_meV_per_atom": 9, "magnetic_order": "none"}, "notes_on_the_results": {"notes": ["The supercell has 56 atoms, and its images lie 10.5 Å apart. In that cell, at one mean-value k-point, away from Γ, VASP relaxed six starting distortions with PBEsol, in which none bound the hole, and then the likeliest of them with r²SCAN. In r²SCAN, at that k-point, the undistorted cell's highest filled orbital is 75% on Se and 24% on Zn, counting only what lies within spheres about the atoms.", "No self-trapped hole was found. From the likeliest starting structure it spread too far to count as localised in both functionals, even when the forces that it exerts on the atoms were artificially increased. So the trapping energy is given as 0. A large polaron, wider than the cell, isn't ruled out.", "A starting distortion around a single atom was calculated for Se, Zn and S. A lower state may have been missed, since the starting structures covered two of the three sites of Se and one of the four sites of Zn. The valence-band top is mixed with Zn's 3d levels, which r²SCAN puts too high. That favours a free hole, so a hole that would trap itself may have been missed."]}, "run_times": {"this_property": ["Our DFT code, r²SCAN single point (8 atoms, 64 k-points): 6 s on 4 vCPUs (Intel Xeon Platinum 8488C).", "Our DFT code, r²SCAN DFPT Γ-point phonons, permittivity and Born charges with their ground state (8 atoms, 100 k-points, further k-points of its own for the field's response): 3.2 min on 4 vCPUs (AMD EPYC 7R32).", "pydefect, finite-size charge corrections, 2 runs: 2 s each on 4 vCPUs (AMD EPYC)."]}}